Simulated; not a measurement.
{"formula": "CdGeAsP", "space_group": "I2_12_12_1", "property": "Seebeck coefficient against doping and temperature", "of": {"carriers": "holes"}, "method": {"name": "Boltzmann equation at a constant relaxation time, on r²SCAN's bands with spin–orbit coupling", "program": "The DFT code and BoltzTraP2 26.3.1", "known_error": "In our tests on 18 doped crystals with gaps under 1 eV in r²SCAN, it missed 76 measured coefficients by 24 μV/K in the median, and nine in ten by under 100."}, "notes": ["BoltzTraP2 interpolated the bands from 248 k-points that symmetry leaves distinct, and misses further points near the edges by about 1 meV.", "Each mass is that of one parabolic band with as many holes and the same conductivity or Seebeck coefficient. Those are of the holes alone, and count the undoped crystal's own among them.", "The values without an axis are for grains of all orientations side by side.", "While one sign of carrier conducts, the coefficient depends on how the relaxation time changes with energy, and not on its length. The second set of values has scattering in proportion to the density of states, which in doped crystals missed measurements by more, nearly always falling short, and sometimes had the wrong sign.", "Doping only moves the Fermi level in the static crystal's bands, which is crude at 10²¹ per cm³. Phonon drag and polarons are left out, and whether the crystal can be so doped or so heated isn't calculated."], "caution": "Some of these results are doubtful; see the notes after them.", "structure": {"cell": {"a": 5.821, "b": 5.907, "c": 11.077}, "sites": [["Cd", "4c", 0, 0.25, 0.1162], ["Ge", "4c", 0, 0.25, 0.622], ["As", "4a", 0.2748, 0, 0.25], ["P", "4b", 0.25, 0.5369, 0]], "relaxed_in": "r²SCAN", "starting_structure": "a calculated one from the Materials Project"}, "values": {"net_doping_per_cm3": [1e+18, 1e+19, 1e+20, 1e+21], "seebeck_coefficient_microvolt_per_K": {"300 K": [368, 205, 107, 46], "600 K": [542, 352, 194, 87], "900 K": [393, 440, 261, 121]}, "seebeck_coefficient_with_scattering_by_density_of_states_microvolt_per_K": {"300 K": [248, 85, 29, 7], "600 K": [375, 204, 72, 15], "900 K": [-364, 219, 124, 29]}, "seebeck_coefficient_by_axis_microvolt_per_K": {"a": {"300 K": [408, 235, 108, 43], "600 K": [555, 362, 192, 84], "900 K": [400, 441, 259, 120]}, "b": {"300 K": [408, 234, 110, 49], "600 K": [561, 368, 200, 93], "900 K": [398, 451, 270, 127]}, "c": {"300 K": [331, 170, 104, 44], "600 K": [518, 331, 190, 84], "900 K": [382, 429, 256, 117]}}, "conductivity_over_relaxation_time_1e18_per_ohm_m_s": {"300 K": [0.093, 0.81, 6.2, 43], "600 K": [0.065, 0.64, 5.6, 41], "900 K": [0.069, 0.52, 4.9, 37]}, "conductivity_over_relaxation_time_by_axis_1e18_per_ohm_m_s": {"a": {"300 K": [0.074, 0.73, 6.7, 42], "600 K": [0.064, 0.64, 5.9, 41], "900 K": [0.069, 0.53, 5.0, 37]}, "b": {"300 K": [0.062, 0.61, 5.5, 41], "600 K": [0.054, 0.54, 5.0, 39], "900 K": [0.061, 0.47, 4.4, 36]}, "c": {"300 K": [0.14, 1.1, 6.3, 47], "600 K": [0.078, 0.74, 5.9, 44], "900 K": [0.076, 0.57, 5.2, 39]}}, "undoped_seebeck_coefficient_microvolt_per_K": {"600 K": -379, "900 K": -254}, "undoped_seebeck_coefficient_with_scattering_by_density_of_states_microvolt_per_K": {"600 K": -540, "900 K": -349}, "undoped_seebeck_coefficient_by_axis_microvolt_per_K": {"a": {"600 K": -376, "900 K": -250}, "b": {"600 K": -393, "900 K": -258}, "c": {"600 K": -370, "900 K": -254}}, "undoped_conductivity_over_relaxation_time_1e18_per_ohm_m_s": {"600 K": 0.0046, "900 K": 0.075}, "undoped_conductivity_over_relaxation_time_by_axis_1e18_per_ohm_m_s": {"a": {"600 K": 0.0044, "900 K": 0.074}, "b": {"600 K": 0.004, "900 K": 0.068}, "c": {"600 K": 0.0052, "900 K": 0.083}}, "undoped_carriers_of_each_sign_per_cm3": {"600 K": 1.1e+16, "900 K": 2.2e+17}, "fermi_level_below_the_valence_band_top_eV": {"300 K": [-0.04, 0.03, 0.14, 0.35], "600 K": [-0.17, -0.04, 0.1, 0.33], "900 K": [-0.33, -0.15, 0.04, 0.3]}, "conductivity_mass_in_electron_masses": {"300 K": [0.3, 0.35, 0.46, 0.65], "600 K": [0.43, 0.44, 0.5, 0.69], "900 K": [0.54, 0.54, 0.58, 0.75]}, "seebeck_mass_in_electron_masses": {"300 K": [0.38, 0.47, 0.84, 1.5], "600 K": [0.73, 0.77, 0.98, 1.5], "900 K": [1.0, 1.0, 1.2, 1.5]}, "highest_power_factor_over_relaxation_time_1e10_W_per_m_K2_s": {"300 K": 9.0, "600 K": 31, "900 K": 55}, "doping_at_that_power_factor_per_cm3": {"300 K": 1e+21, "600 K": 9e+20, "900 K": 9e+20}, "seebeck_coefficient_at_that_power_factor_microvolt_per_K": {"300 K": 46, "600 K": 90, "900 K": 127}, "with_a_coefficient_of_at_least_100_microvolt_per_K": {"highest_power_factor_over_relaxation_time_1e10_W_per_m_K2_s": {"300 K": 7.4, "600 K": 31}, "doping_at_that_power_factor_per_cm3": {"300 K": 1e+20, "600 K": 7e+20}, "seebeck_coefficient_at_that_power_factor_microvolt_per_K": {"300 K": 101, "600 K": 101}}, "gap_of_these_bands_eV": 0.65}, "ground_state": {"method": "r²SCAN", "program": "dft", "energy_above_hull_meV_per_atom": 6, "magnetic_order": "none"}, "notes_on_the_results": {"notes": ["The undoped crystal's own electrons and holes change the coefficient by 10 μV/K or more up to 10¹⁸ per cm³ at 900 K, and the second set's often at heavier doping and lower temperature too. Those values hang on the gap, and on giving electrons and holes the same relaxation time. r²SCAN usually makes a gap too narrow. HSE06 gives these bands a gap of 1.07 eV.", "The bands have a gap of 0.65 eV, against a gap of 0.67 eV without spin–orbit coupling.", "Within 0.3 eV of their top, the valence bands have maxima at Γ (one valley) and at Γ (one valley, 0.15 eV lower).", "The undoped values hang on the gap, and the coefficient above all on the assumption that electrons and holes have the same relaxation time. At 600 K they hold only for a perfect crystal, since a real one's defects can outnumber so few carriers. At 300 K the gap is too wide for the sums to give them.", "The highest power factor is sought among the dopings of 10¹⁷ to 10²¹ per cm³ that give the coefficient the carriers' own sign, and leave the Fermi level within 0.5 eV of the gap. At 300 K it is still rising at one of those limits. At 300 and 600 K its coefficient is under 100 μV/K in size, so the carriers' own conduction of heat would leave a poor thermoelectric.", "The remaining notes are on the crystal's structure and ground state.", "At its size, the gap in r²SCAN is typically 20 to 40% too narrow, by our tests, and can be under half the real one."]}, "run_times": {"this_property": ["r²SCAN+SOC single point with band energies, 4 runs (8 atoms, 96 k-points): from 19 s (bands at 25 k-points) to 36 s (bands at 109 k-points) on 16 vCPUs (AMD EPYC), summing to 1.9 min.", "BoltzTraP2, band interpolation and Boltzmann transport (8 atoms, 12 bands, 248 irreducible k-points): 12 s on 4 vCPUs (Intel Xeon).", "BoltzTraP2, band interpolation and search for valleys (8 atoms, 12 bands, 248 irreducible k-points): 17 s on 4 vCPUs (Intel Xeon).", "Together these used 32 vCPU-minutes."]}}